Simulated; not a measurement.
{"formula": "Zr2CuAs", "space_group": "Amm2", "property": "electric field gradients and quadrupole couplings", "method": {"name": "r²SCAN", "program": "dft", "known_error": "In our tests on 74 crystals, 83 quadrupole couplings of various elements lay typically 10% from the measured ones, and within 25% four times in five, though small ones can be far off."}, "notes": ["The gradients are for atoms at rest. Vzz is the tensor's principal value of largest size. A coupling is the size of eQVzz/h, for the isotope's tabulated quadrupole moment Q (Stone, IAEA, INDC(NDS)-0833, 2021). A site's number counts its element's sites in the structure's order."], "caution": "Some of these results are doubtful; see the notes after them.", "structure": {"cell": {"a": 3.761, "b": 3.765, "c": 10.192}, "sites": [["Zr", "2a", 0, 0, 0], ["Zr", "2b", 0.5, 0, 0.299], ["Cu", "2a", 0, 0, 0.7287], ["As", "2b", 0.5, 0, 0.5764]], "relaxed_in": "r²SCAN", "starting_structure": "a calculated one from the Alexandria database"}, "values": {"sites": {"Zr1": {"Vzz_1e21_V_per_m2": -6.91, "asymmetry": 0.07, "isotope": "91Zr", "quadrupole_coupling_size_MHz": 29.4, "highest_NQR_line_MHz": 8.81}, "Zr2": {"Vzz_1e21_V_per_m2": 6.68, "asymmetry": 0.8, "isotope": "91Zr", "quadrupole_coupling_size_MHz": 28.4, "highest_NQR_line_MHz": 7.77}, "Cu": {"Vzz_1e21_V_per_m2": 2.91, "asymmetry": 0.19, "Vzz_axis": "along a", "isotope": "63Cu", "quadrupole_coupling_size_MHz": 15.5, "highest_NQR_line_MHz": 7.79}, "As": {"Vzz_1e21_V_per_m2": -3.67, "asymmetry": 0.78, "isotope": "75As", "quadrupole_coupling_size_MHz": 27.6, "highest_NQR_line_MHz": 15.2}}}, "ground_state": {"method": "r²SCAN", "program": "dft", "energy_above_hull_meV_per_atom": 23, "magnetic_order": "none"}, "notes_on_the_results": {"notes": ["By Löwdin's projections, Cu's d orbitals hold 9.63 electrons, and dxy + dx²−y² − (dxz + dyz)/2 − dz² is +0.01, with z along the axis of Vzz. These counts move charge from anions to cations, so they compare only between sites with like neighbours, and to about 0.03 electron. A positive imbalance makes Vzz more positive, but uneven p orbitals, which aren't counted, often outweigh it.", "At Zr1, Zr2 and As, a coarser mesh of k-points may change the gradient by up to a quarter, or by 0.04 × 10²¹ V/m² where it is small.", "Where the asymmetry is near 1, Vzz's sign and axis say little."]}, "run_times": {"this_property": ["r²SCAN single point with electric field gradients, 2 runs (4 atoms): 16 s (5,376 k-points) and 75 s (13,794 k-points) on 16 vCPUs.", "r²SCAN single point (4 atoms, 2,880 k-points): 59 s on 4 vCPUs (Intel Xeon).", "Together these used 28 vCPU-minutes."]}}